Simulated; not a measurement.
{"formula": "Mg6Si2N", "space_group": "Fm-3m", "property": "relaxed structure and formation energy", "method": {"name": "r²SCAN", "program": "dft", "known_error": "On alloys and other crystals with few anions or none in our tests, it missed measured formation enthalpies by 0.05 eV per atom and volumes by 1.5% on average. Its competing phases and elements may have used one too. Put on one zero, their energies agreed within 0.13 meV per atom in nine of ten, but about one magnetic run in fifty ended in another state."}, "notes": ["A learned potential took the relaxation's first steps, and DFT finished it. No distortion of lower symmetry was looked for, except any that an order of spins or orbitals brings, so the crystal may be unstable against one.", "The hull is built from a list of measured and predicted phases of these elements, in the same method. Most of those were relaxed by a learned potential and then loosely by DFT, which in a few left the potential's cell as it was.", "The states at the Fermi level are averaged over about 0.1 eV.", "The formation energy is relative to hcp Mg, diamond Si and N₂ molecules.", "Our list of phases has no other structure of this formula, so none was compared."], "structure": {"cell": {"a": 8.46}, "sites": [["Mg", "24e", 0.2465, 0, 0], ["Si", "8c", 0.25, 0.25, 0.25], ["N", "4a", 0, 0, 0]], "relaxed_in": "r²SCAN", "before_relaxation": {"source": "a guess, made by putting other elements into a known structure and scaling its cell", "space_group": "Fm-3m", "cell": {"a": 8.628}, "sites": [["Mg", "24e", 0.2417, 0, 0], ["Si", "8c", 0.25, 0.25, 0.25], ["N", "4a", 0, 0, 0]]}}, "values": {"formation_energy_eV_per_atom": -0.278, "energy_above_hull_meV_per_atom": 128, "cohesive_energy_eV_per_atom": 2.99, "band_gap_eV": 0.0, "states_at_fermi_level_per_eV_per_atom": 0.42, "unenhanced_sommerfeld_coefficient_mJ_per_K2_per_mol_of_atoms": 0.98, "density_g_per_cm3": 2.37, "volume_Å3_per_atom": 16.82, "magnetic_order": "none", "dimensions_of_bonding": 3, "is_polar": false, "nearest_neighbours_Å": {"Mg–N": 2.09, "Mg–Si": 2.99}, "neighbours": {"Mg": "1 N at 2.09 Å, 8 Mg (4 at 2.95 and 4 at 3.03 Å) and 4 Si at 2.99 Å", "Si": "12 Mg at 2.99 Å [cuboctahedron]", "N": "6 Mg at 2.09 Å [NMg₆ octahedron]"}, "lowest_mixture_of_other_formulas": [{"formula": "Mg2Si", "space_group": "Fm-3m", "share_of_atoms": 0.5, "formation_energy_eV_per_atom": -0.204, "structure_is_from": "the Materials Project"}, {"formula": "Mg", "share_of_atoms": 0.278}, {"formula": "MgSiN2", "space_group": "Pna2_1", "share_of_atoms": 0.222, "formation_energy_eV_per_atom": -1.369, "structure_is_from": "the Materials Project"}], "energy_above_that_mixture_meV_per_atom": 128}, "notes_on_the_results": {"notes": ["Weak moments appear on a coarse mesh of k-points, but not on the finest."]}, "run_times": {"relaxation_and_ground_state": ["The learned potential PET-MAD, first guess at the structure, which DFT may not use (9 atoms): 9 s on 4 vCPUs (AMD EPYC).", "r²SCAN single point, 8 runs: from 4 s (9 atoms, 6×6×6 k-mesh, light settings) to 13 s (18 atoms, 108 k-points, spin-polarised, light settings) on 4 vCPUs, summing to 59 s.", "r²SCAN relaxation, 4 runs (9 atoms, spin-polarised): from 5 s (9×9×9 k-mesh, 2 steps) to 9 s (7×7×7 k-mesh, 5 steps) on 16 vCPUs (AMD EPYC), summing to 28 s.", "r²SCAN single point with band energies (9 atoms, 7×7×7 k-mesh, bands at 68 k-points): 5 s on 4 vCPUs (AMD EPYC).", "Together these used 12 vCPU-minutes."]}}